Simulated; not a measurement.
{"formula": "Cu2Cd0.375Zn0.625GeS4", "space_group": "Pmn2_1", "property": "random alloy", "of": {"alloy": "Cu2Cd1-xZnxGeS4", "x": 0.625}, "method": {"name": "r²SCAN on a special quasirandom cell of 128 atoms, at 0 K and without the entropy of mixing; the gap is HSE06's without spin–orbit coupling, self-consistent on one k-point, plus what a dense mesh adds in the end members, and with degenerate band edges averaged", "program": "The DFT code, and icet 4.0 for the arrangement", "known_error": "In our tests on 80 compounds of Cu or Ag, HSE06 missed the measured gap by 0.35 eV on average, and was usually too narrow; in 15 alloys, mostly of tetrahedral semiconductors, its bowing was 0.2 eV off on average."}, "notes": ["In our tests two codes' mixing energies differed by up to 1.3 meV per atom, which here would be 0.04 eV in the interaction parameter.", "The distances are means over each shared site's 4 nearest atoms."], "values": {"band_gap_eV": 1.73, "band_gap_with_spin_orbit_eV": 1.72, "gap_type": "direct", "valence_top_at": "Γ", "conduction_bottom_at": "Γ", "bowing_at_this_x_eV": 0.02, "end_members_gaps_in_this_structure_eV": {"Cu2CdGeS4": 1.68, "Cu2ZnGeS4": 1.77}, "mixing_energy_meV_per_atom": 3.4, "interaction_parameter_eV_per_shared_site": 0.115, "formation_energy_eV_per_atom": -0.542, "density_g_per_cm3": 4.49, "volume_Å3_per_atom": 19.0, "volume_above_vegards_law_percent": 0.0, "mean_nearest_neighbour_distances_Å": {"Cd–S": 2.53, "Zn–S": 2.36}}, "structure": {"cell": {"a": 7.519, "b": 6.505, "c": 6.217}, "sites": [["Cu", "4b", 0.2492, 0.1708, 0], [{"Cd": 0.375, "Zn": 0.625}, "2a", 0, 0.3434, 0.4941], ["Ge", "2a", 0, 0.6711, 0.9934], ["S", "2a", 0, 0.3427, 0.8835], ["S", "2a", 0, 0.6881, 0.3552], ["S", "4b", 0.2388, 0.8407, 0.8664]], "relaxed_in": "r²SCAN", "starting_structure": "one between the relaxed Cu2CdGeS4 and Cu2ZnGeS4, both begun in the structure of Cu2CdGeS4, which is a measured one from the Crystallography Open Database"}, "ground_state": {"method": "r²SCAN", "program": "dft", "energy_above_hull_meV_per_atom": 7}, "notes_on_the_results": {"notes": ["Among measured and predicted phases the hull is of Cu2ZnGeS4 (I-4) and Cu2CdGeS4 (Pmn2_1), and lies 4 meV per atom below the end members in this structure, from which the mixing energy is taken.", "The structure is the supercell's average, in Cu2CdGeS4's symmetry, and the atoms lie up to 0.16 Å from its sites. A learned potential took the relaxation's first steps, and DFT finished it.", "The formation energy is relative to fcc Cu, hcp Cd, hcp Zn, diamond Ge and orthorhombic S₈."]}, "run_times": {"this_property": ["r²SCAN single point (16 atoms, 36 k-points, spin-polarised): 7 s on 16 vCPUs (AMD EPYC).", "r²SCAN single point, 2 runs (16 atoms): 37 s (120 k-points) and 46 s (128 k-points) on 4 vCPUs (Intel Xeon 6975P-C).", "r²SCAN relaxation (16 atoms, 72 k-points, 4 steps): 25 s on 4 vCPUs (AMD EPYC 9R45).", "r²SCAN single point with band energies, 2 runs (16 atoms, 72 k-points): 19 s (bands at 4 k-points) and 41 s (bands at 95 k-points) on 4 vCPUs (AMD EPYC 9R45).", "The learned potential PET-MAD, first guess at the structure, which DFT may not use (16 atoms): 10 s on 4 vCPUs (AMD EPYC).", "r²SCAN single point, 7 runs (16 atoms): from 47 s (36 k-points, spin-polarised) to 65 s (192 k-points) on 4 vCPUs (Intel Xeon), summing to 6.5 min.", "r²SCAN relaxation, 2 runs (4 steps): 25 s (16 atoms, 72 k-points) and 3.9 min (128 atoms, 2×2×2 k-mesh) on 16 vCPUs (Intel Xeon).", "r²SCAN relaxation, 2 runs (16 atoms): 27 s (24 k-points, 5 steps) and 29 s (36 k-points, 2 steps) on 4 vCPUs (Intel Xeon).", "r²SCAN single point with band energies, 2 runs: 23 s (16 atoms, 96 k-points, bands at 95 k-points) and 44 s (128 atoms, 1 k-point, bands at 1 k-point) on 16 vCPUs (Intel Xeon).", "r²SCAN single point with band energies, 3 runs (16 atoms): from 26 s (8 k-points, bands at 3 k-points) to 44 s (96 k-points, bands at 4 k-points) on 4 vCPUs (Intel Xeon), summing to 97 s.", "The learned potential PET-MAD, relaxations of the shaken end members, with the choice of their supercell (128 atoms): 41 s on 4 vCPUs (AMD EPYC).", "HSE06 single point with band energies, 4 runs (16 atoms, bands at 3 k-points): from 46 s (8 k-points) to 69 s (54 k-points) on 16 vCPUs (Intel Xeon), summing to 3.8 min.", "icet and the learned potential PET-MAD, search for a special quasirandom structure, and its relaxation to start DFT from (128 atoms): 39 s on 4 vCPUs (Intel Xeon).", "r²SCAN+SOC single point with band energies, 2 runs (16 atoms, 8 k-points, bands at 3 k-points): 73 to 83 s each on 4 vCPUs (Intel Xeon).", "HSE06 single point with unfolded bands (128 atoms, 1 k-point, bands at 1 k-point): 36 min on 32 vCPUs (Intel Xeon).", "Together these used 23 vCPU-hours.", "Its runs, timed or not, include those on its pure end members."]}}